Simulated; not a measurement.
{"formula": "MnIn2F8", "space_group": "C2/m", "property": "altermagnetism and spin splitting", "method": {"name": "r²SCAN+U (U = 1.7 eV on Mn)", "program": "dft", "known_error": "Its classing of a given order agreed with a second analysis for all 137 antiferromagnets in our tests, so it is as sure as the calculated order and structure."}, "notes": ["These values belong to the calculated collinear order, which may well not be the real one, and another order would have others.", "The remaining notes are on the crystal's structure and ground state.", "In our tests on five chlorides and bromides, the gap in r²SCAN with a U was up to 1.5 eV too narrow. We have tested no fluoride, whose gap may be several eV too narrow.", "r²SCAN+U can choose the wrong magnetic order, or give one to a crystal that really has none."], "structure": {"cell": {"a": 8.867, "b": 6.678, "c": 5.153, "beta": 104.16}, "sites": [["Mn", "2a", 0, 0, 0], ["In", "4i", 0.3201, 0, 0.5631], ["F", "4i", 0.1661, 0, 0.7964], ["F", "4i", 0.4361, 0, 0.252], ["F", "8j", 0.1455, 0.1939, 0.2988]], "relaxed_in": "r²SCAN+U (U = 1.7 eV on Mn)", "starting_structure": "a calculated one from the Alexandria database"}, "values": {"is_altermagnet": false, "largest_spin_moment_within_a_sphere_μB": 4.15}, "ground_state": {"method": "r²SCAN+U", "program": "dft", "energy_above_hull_meV_per_atom": 21, "magnetic_order": "antiferromagnetic"}, "notes_on_the_results": {"notes": ["In the calculated order, spins are opposed in all of the Mn–Mn pairs at 5.15 Å and in all at 5.55 Å. The real crystal's pattern can be another.", "It isn't an altermagnet, since a translation takes one spin's atoms to the other's, which makes the two spins' bands the same at every k-point. None of the orders that were searched is one."]}}